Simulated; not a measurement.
{"formula": "PtIn", "space_group": "C2/m", "property": "Bader charges", "method": {"name": "r²SCAN, with Bader's analysis of the density", "program": "our DFT code", "known_error": "In our tests on over 100 crystals, our DFT code's and VASP's mean charges of an element differed by 0.01 e in the median, and by about 0.3 e at most, in perchlorates, where our DFT code's match a calculation with all the electrons."}, "notes": ["Sites are numbered by element in the order of the structure's list, and are given only where an element's atoms differ by 0.05 e or more.", "A Bader charge is not an oxidation state: in a salt it's usually smaller, and in an alloy it also counts how the atoms share the space.", "Our own script averages the atoms' charges, and gives any maximum of the density on a bond between two like atoms of a non-metal or metalloid to those atoms.", "Electrons between the atoms, as in an electride, count as an atom's unless the density has a maximum there.", "The values leave out spin–orbit coupling.", "The remaining notes are on the crystal's structure and ground state.", "A real form can lie above another if it is made at high pressure or temperature. DFT can also misrank two forms, as r²SCAN puts rutile above anatase, and hcp Co above bcc."], "caution": "The crystal's structure or ground state is in some doubt; see the notes after the results.", "values": {"mean_charges_e": {"Pt": -0.84, "In": 0.84}, "charges_of_unlike_sites_e": {"Pt1": -0.77, "Pt2": -0.81, "Pt3": -0.91, "In1": 0.8, "In2": 0.83, "In3": 0.88}, "mean_basin_volumes_Å3": {"Pt": 20.9, "In": 16.8}}, "structure": {"cell": {"a": 13.214, "b": 4.446, "c": 7.66, "beta": 123.1}, "sites": [["Pt", "2a", 0, 0, 0], ["Pt", "4i", 0.1088, 0, 0.4416], ["Pt", "4i", 0.2598, 0, 0.2617], ["In", "2d", 0, 0.5, 0.5], ["In", "4i", 0.1487, 0, 0.844], ["In", "4i", 0.3719, 0, 0.758]], "relaxed_in": "r²SCAN", "starting_structure": "a calculated one from the Materials Project"}, "ground_state": {"method": "r²SCAN", "program": "our DFT code", "energy_above_hull_meV_per_atom": 54, "magnetic_order": "none"}, "notes_on_the_results": {"notes": ["The remaining notes are on the crystal's structure and ground state.", "The crystal lies 54 meV per atom above another structure of this formula, one from OQMD in space group P6_3/mmc."]}, "run_times": {"this_property": ["Our DFT code, r²SCAN single point with Bader charges (10 atoms, 540 k-points): 31 s on 16 vCPUs (Intel Xeon)."]}}